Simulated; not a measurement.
{"formula": "YMgZr2", "space_group": "P4mm", "property": "optical response and colour of a metal", "method": {"name": "r²SCAN", "program": "dft", "known_error": "In our tests on 21 metals, its reflectance near 633 nm missed the measured one by 4 percentage points in the median, but by 19 to 28 in copper, TiN and AuAl₂, and in an earlier test by 38 in VN."}, "notes": ["The spectrum is that of independent particles, without local fields or spin–orbit coupling. The free electrons' damping isn't calculated, but taken as 0.1 eV. The transitions between bands are smeared by 0.1 eV, and their lifetimes, which would smooth peaks and dips, are left out.", "A reflectance is a flat surface's at normal incidence, and the colour is that of its mirror reflection in daylight. They and ε are means over polarisations. The film is free-standing and has that mean ε, and the sunlight is AM1.5G. The sphere is far smaller than the wavelength, and a value for a range is a mean over photon energy.", "These are the figures of the magnetic order that is given, and can change much with that order. The plasma energy and colour can be far off if the moments are false.", "The lowest plasmon is taken as the first energy at which ε₁ rises through zero with an ε₂ under 2, or under 5 if that zero is sharp. The strongest peak of energy loss can lie far higher. Over 8 eV ε₁ often grazes zero, so the plasmon can be many eV wide, and another zero could have counted. Its energy hasn't been tested against measurement."], "caution": "The crystal's structure or ground state is in some doubt; see the notes after the results.", "values": {"unscreened_plasma_energy_of_free_electrons_eV": 3.05, "least_unscreened_plasma_energy_over_polarisations_eV": 2.41, "polarisation_of_plasmon_and_onset": "across c", "lowest_plasmon_eV": 13.61, "interband_onset_eV": null, "reflectance_percent": {"450 nm": 55, "550 nm": 61, "633 nm": 60, "650 nm": 61}, "permittivity_at_633_nm": {"ε1": -5.8, "ε2": 20}, "interband_ε2": {"0.5 eV": 74, "0.75 eV": 44, "1 eV": 41, "1.25 eV": 33, "1.5 eV": 30, "2 eV": 20, "3 eV": 12, "5 eV": 5.1}, "plasmonic_quality_−ε1/ε2_at_633_nm": 0.29, "colour_CIELAB": {"L*": 82, "a*": 0, "b*": 5, "C*": 5}, "sunlight_absorbed_by_an_opaque_piece_percent": 38, "daylight_through_a_10_nm_film_percent": 24, "width_of_hyperbolic_range_eV": 0.0, "absorption_of_a_small_sphere_in_water_um2_per_um3": {"400 to 700 nm": 18, "700 to 1350 nm": 4.6}, "mean_interband_ε2_from_800_to_2500_nm": 41}, "structure": {"cell": {"a": 3.258, "c": 9.525}, "sites": [["Y", "1a", 0, 0, 0], ["Mg", "1b", 0.5, 0.5, 0.2657], ["Zr", "1a", 0, 0, 0.5075], ["Zr", "1b", 0.5, 0.5, 0.7336]], "relaxed_in": "r²SCAN", "starting_structure": "a calculated one from the Alexandria database"}, "ground_state": {"method": "r²SCAN", "program": "dft", "energy_above_hull_meV_per_atom": 103, "magnetic_order": "ferromagnetic", "kind_of_order_is_decided_in_this_method": false}, "notes_on_the_results": {"notes": ["The free electrons' plasma energy is 3.05 eV (3.3 across c and 2.4 along c). The plasmon is given for light polarised across c, where the crystal conducts best. With the transitions between bands, the lowest plasmon lies at 13.61 eV, where that polarisation's ε₁ rises through zero and ε₂, with the free electrons' part, is 0.50.", "For light polarised across c, the ε₂ of the transitions between bands is already over 1 at 0.3 eV, the lowest energy that is looked at, so no onset is given. A clear window, in which it stays under 1 just above the plasmon, is looked for only where the plasmon lies under 5 eV.", "The absorption of a small sphere of it in water has no strong, clear peak between 0.5 and 5 eV, but rises to 103 μm² per μm³ by 5 eV. The sphere's plasmon needs ε₁ near −3.5 and a small ε₂.", "From 0.77 eV to 0.96 eV, ε₁ is negative for one polarisation and positive for another. But to count as hyperbolic it has to be larger in size than ε₂ in both, and no such range is 0.05 eV wide. Within that stretch it comes nearest at 0.88 eV, where ε is −5.4 + 36i across c and 3.2 + 52i along c.", "The remaining notes are on the crystal's structure and ground state.", "The magnetic order is undecided, since the lowest states are too close to rank with confidence. DFT often gives a metal weak moments that the real one lacks, so this one's may not be real."]}, "run_times": {"this_property": ["r²SCAN single point with independent-particle optics (4 atoms, 2,000 k-points, 68 bands, k·p interpolation between the k-points, spin-polarised): 2.5 min on 4 vCPUs (AMD EPYC)."]}}